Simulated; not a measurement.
{"formula": "KNaAsSe3", "space_group": "Cmcm", "property": "plasma frequency and Fermi velocity", "method": {"name": "r²SCAN+rVV10", "program": "The DFT code and BoltzTraP2 26.3.1", "known_error": "In our tests on 28 metals, its plasma frequencies missed the measured ones by 13% in the median and were mostly too high, most of all in the magnets Fe and FeSn, at 1.7 and 2.6 times the measured."}, "notes": ["BoltzTraP2 interpolated the bands from 306 irreducible k-points. The sums over the Fermi surface are at 300 K, without spin–orbit coupling. The plasma frequency is Drude's, unscreened. All electrons are taken to have one mean free path λ, which isn't calculated. Correlations that make electrons heavier are left out."], "caution": "Some of these results are doubtful; see the notes after them.", "values": {"plasma_frequency_eV": 2.6, "rms_fermi_velocity_1e5_m_per_s": 10.1, "resistivity_times_mean_free_path_1e-16_ohm_m2": 73.3, "lowest_plasma_frequency_eV": 0.09, "highest_plasma_frequency_eV": 4.5, "resistivity_times_mean_free_path_along_best_axis_1e-16_ohm_m2": 24.5, "resistivity_times_mean_free_path_along_worst_axis_1e-16_ohm_m2": null}, "structure": {"cell": {"a": 4.488, "b": 13.49, "c": 11.232}, "sites": [["K", "4c", 0, 0.2634, 0.25], ["Na", "4a", 0, 0, 0], ["As", "4c", 0, 0.5424, 0.25], ["Se", "4c", 0, 0.9536, 0.25], ["Se", "8f", 0, 0.3576, 0.5819]], "relaxed_in": "r²SCAN+rVV10", "starting_structure": "a calculated one from the Alexandria database"}, "ground_state": {"method": "r²SCAN+rVV10", "program": "dft", "energy_above_hull_meV_per_atom": 35, "magnetic_order": "none"}, "notes_on_the_results": {"notes": ["The plasma frequency is 4.50 eV along a, 0.17 along b and 0.09 along c, with a root mean square of 2.60. On their own k-mesh, these sums have 0.071 states per eV and atom at the Fermi level.", "The resistivity times λ is 24.5 × 10⁻¹⁶ Ω m² along a, 18000 along b and 61000 along c, with a harmonic mean of 73.3. A product of over 999 isn't given as a value, since it is only rough, and the k-mesh's noise can make it far too low.", "A plasma frequency under 0.2 eV may be mostly the k-mesh's noise.", "Its free electrons move almost only along one direction. Such a metal often opens a gap by a Peierls distortion, which needs a larger cell or less symmetry than the relaxation allows."]}, "run_times": {"this_property": ["r²SCAN+rVV10 single point with band energies, 5 runs (12 atoms, 144 k-points): from 19 s (bands at 66 k-points) to 40 s (bands at 306 k-points) on 16 vCPUs (Intel Xeon), summing to 2.5 min.", "BoltzTraP2, band interpolation and Boltzmann transport, 3 runs (12 atoms, 2 bands): from 2 s (66 irreducible k-points) to 3 s (306 irreducible k-points) on 4 vCPUs (AMD EPYC), summing to 7 s.", "Together these used 40 vCPU-minutes."]}}